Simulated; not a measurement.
{"material": "amorphous Al₆₀Si₄₀ oxide", "family": "silicate glasses and oxynitrides", "design": {"base": "Si", "second": "Al", "second_percent": 60, "third": null, "third_percent": 0, "fourth": null, "fourth_percent": 0, "nitrogen": 0}, "nominal_atomic_percent": {"Al": 22.22, "O": 62.96, "Si": 14.81}, "method": "One cell of this glass, which learned potentials quenched from the melt and DFT then relaxed. One cell's values scatter about the glass's. Springs kept the hot anions from pairing. So fast a quench leaves more disorder than a real glass has, and the composition may really crystallise or unmix. VASP then calculated the cells in r²SCAN+rVV10 at one k-point, without spin. A cell counts as relaxed if no force is over 0.15 eV/Å. A learned potential proposes how the ions follow a strain or a field, and directions in which it slides are pinned. That can leave one cell's modulus a fifth too high. The moduli are Voigt's averages, an upper bound. Neighbours are counted within 1.32 times the cation's usual distance to its three nearest anions, and their means are over the cations. The mean bond length averages each kind of bond's median. The formation energy is from the elements' crystals and molecules, whose runs had their own cutoff and k-meshes, with no correction. The electrons' responses are plain r²SCAN's. The spectrum is of independent electrons on a finer mesh, with the empty bands raised by HSE06's shift. Tauc's line is fitted where α is 30,000 to 200,000 per cm, and no gap is given where it ends well below the cells' lowest transitions. The index is at 633 nm, from ε∞ in a finite field, with that spectrum's dispersion.", "check_against_measurements": {"summary": "Against measurements on dense films and bulk glasses of oxides and oxynitrides, this method's mean error, and its root-mean-square error in a change, were: density 1% low and 5% (45 cases); Young's modulus 18% low and 21% (29 cases); index 1% high and 3% (34 cases); dielectric constant κ 3% low and 37% (76 cases); Tauc gap 13% low and 23% (31 cases, and 1 with no value). Over amorphous materials of all sorts, they were 1% high and 2% for 50 bond lengths, and 1% high and 13% for 53 coordination numbers. No formation energy or thermal conductivity was compared.", "properties": {"density": {"bar": "met", "least_change_taken_as_resolved": "12%"}, "Young's modulus": {"bar": "missed, with an error in a change of 21% (23% among films), against a bar of 11% and 64% for predicting no change", "least_change_taken_as_resolved": "26%"}, "refractive index": {"bar": "missed, with an error in a change of 4.1% among films, against a bar of 3.5% and 19% for predicting no change", "least_change_taken_as_resolved": "7%"}, "dielectric constant κ": {"bar": "missed, with an error in a change of 37% (45% among films), against a bar of 15% and 90% for predicting no change", "least_change_taken_as_resolved": "45%"}, "Tauc gap": {"bar": "missed, with an error in a change of 23%, against a bar of 9% and 39% for predicting no change", "least_change_taken_as_resolved": "26%"}, "mean bond length": {"bar": "missed, with an error in a change of 2.7% among films, against a bar of 2% and 22% for predicting no change", "least_change_taken_as_resolved": "4%"}, "mean coordination number": {"bar": "missed, with an error in a change of 13% (15% among films), against a bar of 10% and 69% for predicting no change", "least_change_taken_as_resolved": "17%"}}}, "atoms_in_the_cell": {"Al": 22, "O": 63, "Si": 15}, "density_g_per_cm3": 2.704, "youngs_modulus_gpa": 92.74, "mean_coordination": 4.27, "mean_bond_length_angstrom": 1.735, "formation_energy_ev_per_atom": -3.058, "static_dielectric_constant": 6.596, "refractive_index": 1.578, "tauc_gap_ev": 6.064, "bulk_modulus_gpa": 58.355, "shear_modulus_gpa": 37.543, "electronic_dielectric_constant": 2.459, "hse06_gap_between_levels_at_gamma_ev": 6.079, "failures": [], "structure_from_the_learned_potential": {"cubic_cell_side_angstrom": 10.779, "positions_angstrom": {"Al": [[10.04, 8.878, 9.522], [5.324, 6.657, 0.233], [5.049, 4.592, 9.203], [2.665, 1.736, 4.453], [1.659, 4.108, 2.267], [2.422, 8.88, 8.746], [10.572, 6.107, 0.448], [5.856, 8.839, 2.605], [3.419, 6.935, 2.288], [4.571, 8.034, 5.182], [0.492, 3.485, 0.085], [1.286, 0.518, 10.477], [7.258, 0.901, 5.622], [2.584, 1.221, 7.394], [3.652, 1.71, 9.826], [3.243, 10.427, 1.857], [4.713, 2.988, 5.616], [7.777, 7.528, 3.886], [8.001, 10.464, 10.053], [5.392, 10.492, 8.43], [5.579, 1.18, 3.068], [0.857, 1.224, 2.495]], "O": [[8.898, 9.125, 0.157], [0.148, 3.045, 5.706], [2.389, 3.724, 0.639], [6.819, 0.506, 4.032], [5.679, 2.445, 1.857], [5.034, 2.778, 10.066], [0.678, 7.462, 1.088], [7.888, 2.675, 8.334], [10.183, 7.534, 6.878], [5.144, 6.472, 9.17], [6.737, 7.67, 10.719], [6.112, 8.316, 4.308], [10.283, 7.14, 9.35], [3.328, 4.566, 9.132], [1.024, 5.294, 10.118], [6.334, 10.589, 9.849], [2.765, 8.617, 2.149], [2.736, 5.315, 2.889], [1.788, 7.42, 8.046], [8.731, 9.67, 8.559], [6.877, 8.041, 7.715], [0.66, 9.886, 9.474], [0.36, 5.187, 7.436], [9.919, 3.495, 9.813], [0.615, 1.823, 0.801], [9.437, 7.888, 4.209], [4.429, 1.868, 4.229], [6.353, 2.422, 6.14], [8.94, 6.511, 0.901], [5.855, 4.266, 7.736], [1.841, 0.71, 5.662], [8.819, 3.338, 4.095], [3.635, 6.957, 4.167], [4.482, 4.547, 4.899], [6.66, 10.537, 7.031], [7.639, 5.822, 4.073], [3.144, 0.601, 0.317], [8.888, 1.384, 5.866], [8.069, 4.473, 6.324], [4.203, 0.951, 8.283], [2.255, 10.095, 7.462], [7.562, 8.373, 2.281], [8.688, 9.367, 6.003], [2.68, 8.705, 10.452], [0.698, 9.145, 5.36], [1.952, 1.654, 9.095], [3.454, 9.367, 5.26], [1.685, 2.789, 3.348], [3.404, 6.226, 0.518], [4.753, 7.078, 6.593], [10.119, 5.389, 4.998], [2.396, 0.504, 3.108], [5.687, 4.862, 0.237], [4.473, 8.933, 8.413], [1.087, 10.197, 1.214], [0.134, 4.587, 1.523], [1.911, 5.12, 5.374], [3.191, 2.537, 6.326], [10.36, 1.224, 3.653], [7.557, 3.115, 0.132], [4.982, 10.359, 2.313], [8.969, 1.069, 10.177], [5.077, 7.408, 1.877]], "Si": [[5.317, 7.567, 7.987], [3.219, 5.403, 4.505], [0.343, 6.725, 7.962], [9.784, 2.189, 4.803], [0.45, 4.634, 5.906], [2.052, 9.88, 5.832], [6.017, 3.243, 0.536], [1.647, 8.681, 0.916], [7.136, 3.495, 7.179], [8.611, 4.787, 4.801], [8.615, 2.589, 9.798], [2.598, 5.069, 10.443], [8.066, 7.818, 0.793], [7.765, 9.319, 7.304], [10.021, 8.46, 5.562]]}}, "structure_relaxed_by_dft": {"cubic_cell_side_angstrom": 10.75, "positions_angstrom": {"Al": [[10.006, 8.853, 9.481], [5.301, 6.654, 0.242], [5.033, 4.587, 9.188], [2.65, 1.726, 4.422], [1.64, 4.085, 2.266], [2.403, 8.865, 8.74], [10.536, 6.087, 0.463], [5.855, 8.826, 2.608], [3.394, 6.933, 2.28], [4.574, 8.013, 5.174], [0.485, 3.479, 0.076], [1.253, 0.53, 10.436], [7.241, 0.894, 5.62], [2.569, 1.239, 7.369], [3.633, 1.716, 9.806], [3.279, 10.406, 1.845], [4.7, 2.981, 5.583], [7.775, 7.501, 3.869], [7.973, 10.435, 10.031], [5.37, 10.475, 8.408], [5.588, 1.186, 3.066], [0.84, 1.14, 2.454]], "O": [[8.88, 9.098, 0.153], [0.161, 3.014, 5.693], [2.374, 3.722, 0.634], [6.819, 0.492, 4.026], [5.694, 2.461, 1.879], [5.011, 2.784, 10.059], [0.661, 7.444, 1.115], [7.869, 2.634, 8.295], [10.169, 7.502, 6.854], [5.116, 6.46, 9.159], [6.71, 7.669, 10.685], [6.116, 8.284, 4.305], [10.241, 7.116, 9.327], [3.312, 4.554, 9.102], [1.014, 5.301, 10.09], [6.308, 10.583, 9.83], [2.74, 8.627, 2.163], [2.707, 5.314, 2.878], [1.79, 7.394, 8.043], [8.695, 9.637, 8.532], [6.852, 8.001, 7.685], [0.652, 9.865, 9.437], [0.358, 5.152, 7.426], [9.9, 3.492, 9.758], [0.604, 1.83, 0.793], [9.443, 7.859, 4.168], [4.418, 1.848, 4.215], [6.334, 2.416, 6.119], [8.9, 6.476, 0.897], [5.86, 4.273, 7.735], [1.836, 0.712, 5.645], [8.801, 3.302, 4.081], [3.627, 6.953, 4.153], [4.489, 4.535, 4.851], [6.634, 10.504, 7.008], [7.629, 5.795, 4.043], [3.117, 0.599, 0.316], [8.875, 1.36, 5.87], [8.061, 4.458, 6.305], [4.187, 0.968, 8.262], [2.258, 10.076, 7.451], [7.55, 8.351, 2.276], [8.665, 9.315, 5.975], [2.643, 8.71, 10.45], [0.718, 9.11, 5.34], [1.934, 1.663, 9.072], [3.478, 9.359, 5.254], [1.669, 2.768, 3.338], [3.392, 6.225, 0.517], [4.719, 7.046, 6.58], [10.109, 5.358, 4.97], [2.401, 0.488, 3.087], [5.678, 4.867, 0.248], [4.456, 8.916, 8.404], [1.001, 10.194, 1.227], [0.124, 4.574, 1.516], [1.921, 5.111, 5.375], [3.182, 2.545, 6.301], [10.34, 1.176, 3.647], [7.545, 3.116, 0.114], [5.004, 10.346, 2.292], [8.961, 1.058, 10.143], [5.054, 7.412, 1.879]], "Si": [[5.289, 7.543, 7.971], [3.217, 5.395, 4.486], [0.346, 6.689, 7.951], [9.771, 2.152, 4.791], [0.462, 4.604, 5.893], [2.063, 9.856, 5.821], [6.014, 3.254, 0.546], [1.601, 8.686, 0.947], [7.119, 3.484, 7.16], [8.598, 4.758, 4.778], [8.599, 2.578, 9.755], [2.586, 5.068, 10.41], [8.044, 7.796, 0.786], [7.739, 9.28, 7.273], [10.011, 8.423, 5.533]]}}, "run_times": ["melt and quench on the learned potential PET-MAD-S 1.6 (with VASP's single points, to correct its pressure), 4 runs (100 atoms): 6,080 to 8,054 s each on 4 vCPUs (AMD EPYC).", "r²SCAN+rVV10 relaxation in VASP, 6 runs (97 to 100 atoms): 155 to 364 s each on 16 vCPUs (AMD EPYC, Intel Xeon).", "r²SCAN response to a field in VASP, 4 runs (97 to 100 atoms): 439 to 1,642 s each on 16 vCPUs (AMD EPYC, Intel Xeon).", "r²SCAN+rVV10 force constants in VASP, 4 runs (97 to 100 atoms): 349 to 733 s each on 16 vCPUs (AMD EPYC).", "r²SCAN+rVV10 elastic constants in VASP, 6 runs (97 to 100 atoms): 532 to 925 s each on 16 vCPUs (AMD EPYC, Intel Xeon).", "HSE06 levels in VASP, 4 runs (97 to 100 atoms): 79 to 118 s each on 16 vCPUs (AMD EPYC, Intel Xeon).", "r²SCAN optical spectrum in VASP, 4 runs (97 to 100 atoms): 299 to 485 s each on 16 vCPUs (AMD EPYC).", "melt and quench on the learned potential PET-MAD-S 1.6, 2 runs (97 atoms): 4,345 to 4,425 s each on 4 vCPUs (Intel Xeon)."]}